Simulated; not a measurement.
{"series": "On α-AlF₃(01-12) with one added AlF₃ unit, one Al atom takes one NMe₂ after another", "what_changes": "their number", "about": "These values are gathered from the members' own records, and the series may have further members that aren't given here. A pair of members is compared in the methods that have both. The methods disagree on it if two put it in opposite orders, each by more than any stated margin, and it's otherwise too close to tell if one is within that margin. Signs are counted likewise. A percentage is null where the mean size is within the margin. Agreement between methods doesn't show that they're right.", "quantities": [{"quantity": "the energy to take up the last ligand from its acid, in eV", "methods_and_checks": ["A model of a step in thermal atomic layer etching. Materials and reagents are varied systematically, so this pair needn't be a known or workable etch. Each value is the energy of its equation's right side less the left, so a large positive one is a very unfavourable step. What isn't in square brackets is a gas. Each gas is the one written molecule, though some would condense or form dimers, as those of Al and Ga do strongly. Plane-wave PAW DFT, with no zero-point terms. Learned potentials proposed the structures, r²SCAN+rVV10 converged them, and any other method is a single point on those. RPBE has no dispersion term, so can put a state that dispersion binds, as it does a large adsorbed molecule, far too high. This sort missed our check against the temperatures at which chlorosilanes and TiCl₄ begin to etch fluoride powders, which tests only an order. Over 17 cases, the energy of an atom's whole removal from one flat face in r²SCAN+rVV10 put 28 of 38 like pairs (74%) in the measured order, where the mark was 75% and chance gives 50%. Those cases rest on seven slabs, and no other ligand or sort of surface was tested. With two or more ligands on the atom, one search alone can miss a far lower form. "], "members": [{"member": "1", "note": "[surface] + HNMe₂ → [Al with 1 NMe₂] + HF. NMe₂ is dimethylamide.", "r²SCAN+rVV10": 0.37, "HSE06-D3(BJ)": 0.32, "rev-vdW-DF2": 0.32, "RPBE": 0.93, "ωB97M-V": 0.28}, {"member": "2", "note": "[Al with 1 NMe₂] + HNMe₂ → [Al with 2 NMe₂] + HF. With 2 NMe₂, the Al atom has moved 3.5 Å from its site. NMe₂ is dimethylamide.", "r²SCAN+rVV10": 0.73, "HSE06-D3(BJ)": 0.67, "rev-vdW-DF2": 0.69, "RPBE": 1.4, "ωB97M-V": 0.63}, {"member": "3", "note": "[Al with 2 NMe₂] + HNMe₂ → [Al with 3 NMe₂] + HF. With 2 NMe₂, the Al atom has moved 3.5 Å from its site. With 3 NMe₂, the Al atom has moved 3.4 Å from its site. NMe₂ is dimethylamide.", "r²SCAN+rVV10": 1.45, "HSE06-D3(BJ)": 1.33, "rev-vdW-DF2": 1.34, "RPBE": 1.7, "ωB97M-V": 1.35}], "agreement": {"margin": 0.03, "all methods but RPBE": {"on_each_member's_sign": {"agree": 3, "disagree": 0}, "on_each_pair's_order": {"agree": 3, "disagree": 0}}, "all methods": {"on_each_member's_sign": {"agree": 3, "disagree": 0}, "on_each_pair's_order": {"agree": 3, "disagree": 0}}, "HSE06-D3(BJ) against r²SCAN+rVV10": {"on_each_member's_sign": {"agree": 3, "disagree": 0}, "on_each_pair's_order": {"agree": 3, "disagree": 0}, "mean_difference": -0.0767, "mean_absolute_difference_as_percent_of_the_mean_size": 9.0, "mean_absolute_difference_in_changes_between_members_as_percent_of_their_mean_size": 6.5}, "rev-vdW-DF2 against r²SCAN+rVV10": {"on_each_member's_sign": {"agree": 3, "disagree": 0}, "on_each_pair's_order": {"agree": 3, "disagree": 0}, "mean_difference": -0.0667, "mean_absolute_difference_as_percent_of_the_mean_size": 7.8, "mean_absolute_difference_in_changes_between_members_as_percent_of_their_mean_size": 6.5}, "ωB97M-V against r²SCAN+rVV10": {"on_each_member's_sign": {"agree": 3, "disagree": 0}, "on_each_pair's_order": {"agree": 3, "disagree": 0}, "mean_difference": -0.0967, "mean_absolute_difference_as_percent_of_the_mean_size": 11.4, "mean_absolute_difference_in_changes_between_members_as_percent_of_their_mean_size": 0.9}, "RPBE against r²SCAN+rVV10": {"on_each_member's_sign": {"agree": 3, "disagree": 0}, "on_each_pair's_order": {"agree": 3, "disagree": 0}, "mean_difference": 0.493, "mean_absolute_difference_as_percent_of_the_mean_size": 58.0, "mean_absolute_difference_in_changes_between_members_as_percent_of_their_mean_size": 38.9}}}, {"quantity": "the energy for the atom to leave with its ligands, in eV", "methods_and_checks": ["A model of a step in thermal atomic layer etching. Materials and reagents are varied systematically, so this pair needn't be a known or workable etch. Each value is the energy of its equation's right side less the left, so a large positive one is a very unfavourable step. What isn't in square brackets is a gas. Each gas is the one written molecule, though some would condense or form dimers, as those of Al and Ga do strongly. Plane-wave PAW DFT, with no zero-point terms. Learned potentials proposed the structures, r²SCAN+rVV10 converged them, and any other method is a single point on those. RPBE has no dispersion term, so can put a state that dispersion binds, as it does a large adsorbed molecule, far too high. This sort missed our check against the temperatures at which chlorosilanes and TiCl₄ begin to etch fluoride powders, which tests only an order. Over 17 cases, the energy of an atom's whole removal from one flat face in r²SCAN+rVV10 put 28 of 38 like pairs (74%) in the measured order, where the mark was 75% and chance gives 50%. Those cases rest on seven slabs, and no other ligand or sort of surface was tested. With two or more ligands on the atom, one search alone can miss a far lower form. "], "members": [{"member": "1", "note": "[Al with 1 NMe₂] → [vacancy] + AlF₂(NMe₂).", "r²SCAN+rVV10": 4.04, "HSE06-D3(BJ)": 3.71, "rev-vdW-DF2": 3.37, "RPBE": 1.8, "ωB97M-V": 3.91}, {"member": "2", "note": "[Al with 2 NMe₂] → [vacancy] + AlF(NMe₂)₂. With 2 NMe₂, the Al atom has moved 3.5 Å from its site.", "r²SCAN+rVV10": 4.43, "HSE06-D3(BJ)": 4.09, "rev-vdW-DF2": 3.75, "RPBE": 1.58, "ωB97M-V": 4.37}, {"member": "3", "note": "[Al with 3 NMe₂] → [vacancy] + Al(NMe₂)₃. With 3 NMe₂, the Al atom has moved 3.4 Å from its site.", "r²SCAN+rVV10": 4.15, "HSE06-D3(BJ)": 3.85, "rev-vdW-DF2": 3.52, "RPBE": 1.17, "ωB97M-V": 4.14}], "agreement": {"margin": 0.03, "all methods but RPBE": {"on_each_member's_sign": {"agree": 3, "disagree": 0}, "on_each_pair's_order": {"agree": 3, "disagree": 0}}, "all methods": {"on_each_member's_sign": {"agree": 3, "disagree": 0}, "on_each_pair's_order": {"agree": 1, "disagree": 2}}, "HSE06-D3(BJ) against r²SCAN+rVV10": {"on_each_member's_sign": {"agree": 3, "disagree": 0}, "on_each_pair's_order": {"agree": 3, "disagree": 0}, "mean_difference": -0.323, "mean_absolute_difference_as_percent_of_the_mean_size": 7.7, "mean_absolute_difference_in_changes_between_members_as_percent_of_their_mean_size": 10.3}, "rev-vdW-DF2 against r²SCAN+rVV10": {"on_each_member's_sign": {"agree": 3, "disagree": 0}, "on_each_pair's_order": {"agree": 3, "disagree": 0}, "mean_difference": -0.66, "mean_absolute_difference_as_percent_of_the_mean_size": 15.7, "mean_absolute_difference_in_changes_between_members_as_percent_of_their_mean_size": 12.8}, "ωB97M-V against r²SCAN+rVV10": {"on_each_member's_sign": {"agree": 3, "disagree": 0}, "on_each_pair's_order": {"agree": 3, "disagree": 0}, "mean_difference": -0.0667, "mean_absolute_difference_as_percent_of_the_mean_size": 1.6, "mean_absolute_difference_in_changes_between_members_as_percent_of_their_mean_size": 30.8}, "RPBE against r²SCAN+rVV10": {"on_each_member's_sign": {"agree": 3, "disagree": 0}, "on_each_pair's_order": {"agree": 1, "disagree": 2}, "mean_difference": -2.69, "mean_absolute_difference_as_percent_of_the_mean_size": 63.9, "mean_absolute_difference_in_changes_between_members_as_percent_of_their_mean_size": 189.7}}}, {"quantity": "the energy of the whole removal from this site, in eV", "methods_and_checks": ["A model of a step in thermal atomic layer etching. Materials and reagents are varied systematically, so this pair needn't be a known or workable etch. Each value is the energy of its equation's right side less the left, so a large positive one is a very unfavourable step. What isn't in square brackets is a gas. Each gas is the one written molecule, though some would condense or form dimers, as those of Al and Ga do strongly. Plane-wave PAW DFT, with no zero-point terms. Learned potentials proposed the structures, r²SCAN+rVV10 converged them, and any other method is a single point on those. RPBE has no dispersion term, so can put a state that dispersion binds, as it does a large adsorbed molecule, far too high. This sort missed our check against the temperatures at which chlorosilanes and TiCl₄ begin to etch fluoride powders, which tests only an order. Over 17 cases, the energy of an atom's whole removal from one flat face in r²SCAN+rVV10 put 28 of 38 like pairs (74%) in the measured order, where the mark was 75% and chance gives 50%. Those cases rest on seven slabs, and no other ligand or sort of surface was tested. With two or more ligands on the atom, one search alone can miss a far lower form. "], "members": [{"member": "1", "note": "[surface] + HNMe₂ → [vacancy] + AlF₂(NMe₂) + HF.", "r²SCAN+rVV10": 4.4, "HSE06-D3(BJ)": 4.02, "rev-vdW-DF2": 3.7, "RPBE": 2.74, "ωB97M-V": 4.18}, {"member": "2", "note": "[surface] + 2 HNMe₂ → [vacancy] + AlF(NMe₂)₂ + 2 HF.", "r²SCAN+rVV10": 5.52, "HSE06-D3(BJ)": 5.07, "rev-vdW-DF2": 4.76, "RPBE": 3.92, "ωB97M-V": 5.27}, {"member": "3", "note": "[surface] + 3 HNMe₂ → [vacancy] + Al(NMe₂)₃ + 3 HF.", "r²SCAN+rVV10": 6.69, "HSE06-D3(BJ)": 6.17, "rev-vdW-DF2": 5.87, "RPBE": 5.21, "ωB97M-V": 6.4}], "agreement": {"margin": 0.03, "all methods but RPBE": {"on_each_member's_sign": {"agree": 3, "disagree": 0}, "on_each_pair's_order": {"agree": 3, "disagree": 0}}, "all methods": {"on_each_member's_sign": {"agree": 3, "disagree": 0}, "on_each_pair's_order": {"agree": 3, "disagree": 0}}, "HSE06-D3(BJ) against r²SCAN+rVV10": {"on_each_member's_sign": {"agree": 3, "disagree": 0}, "on_each_pair's_order": {"agree": 3, "disagree": 0}, "mean_difference": -0.45, "mean_absolute_difference_as_percent_of_the_mean_size": 8.1, "mean_absolute_difference_in_changes_between_members_as_percent_of_their_mean_size": 6.1}, "rev-vdW-DF2 against r²SCAN+rVV10": {"on_each_member's_sign": {"agree": 3, "disagree": 0}, "on_each_pair's_order": {"agree": 3, "disagree": 0}, "mean_difference": -0.76, "mean_absolute_difference_as_percent_of_the_mean_size": 13.7, "mean_absolute_difference_in_changes_between_members_as_percent_of_their_mean_size": 5.2}, "ωB97M-V against r²SCAN+rVV10": {"on_each_member's_sign": {"agree": 3, "disagree": 0}, "on_each_pair's_order": {"agree": 3, "disagree": 0}, "mean_difference": -0.253, "mean_absolute_difference_as_percent_of_the_mean_size": 4.6, "mean_absolute_difference_in_changes_between_members_as_percent_of_their_mean_size": 3.1}, "RPBE against r²SCAN+rVV10": {"on_each_member's_sign": {"agree": 3, "disagree": 0}, "on_each_pair's_order": {"agree": 3, "disagree": 0}, "mean_difference": -1.58, "mean_absolute_difference_as_percent_of_the_mean_size": 28.5, "mean_absolute_difference_in_changes_between_members_as_percent_of_their_mean_size": 7.9}}}, {"quantity": "the energy of the whole removal from the bulk crystal, in eV", "methods_and_checks": ["A model of a step in thermal atomic layer etching. Materials and reagents are varied systematically, so this pair needn't be a known or workable etch. Each value is the energy of its equation's right side less the left, so a large positive one is a very unfavourable step. What isn't in square brackets is a gas. Each gas is the one written molecule, though some would condense or form dimers, as those of Al and Ga do strongly. Plane-wave PAW DFT, with no zero-point terms. Learned potentials proposed the structures, r²SCAN+rVV10 converged them, and any other method is a single point on those. RPBE has no dispersion term, so can put a state that dispersion binds, as it does a large adsorbed molecule, far too high. This sort missed our check against the temperatures at which chlorosilanes and TiCl₄ begin to etch fluoride powders, which tests only an order. Over 17 cases, the energy of an atom's whole removal from one flat face in r²SCAN+rVV10 put 28 of 38 like pairs (74%) in the measured order, where the mark was 75% and chance gives 50%. Those cases rest on seven slabs, and no other ligand or sort of surface was tested. With two or more ligands on the atom, one search alone can miss a far lower form. "], "members": [{"member": "1", "note": "[Al's share of the crystal] + HNMe₂ → AlF₂(NMe₂) + HF.", "r²SCAN+rVV10": 4.32, "HSE06-D3(BJ)": 3.97, "rev-vdW-DF2": 3.67, "RPBE": 2.73, "ωB97M-V": 4.12}, {"member": "2", "note": "[Al's share of the crystal] + 2 HNMe₂ → AlF(NMe₂)₂ + 2 HF.", "r²SCAN+rVV10": 5.44, "HSE06-D3(BJ)": 5.02, "rev-vdW-DF2": 4.74, "RPBE": 3.92, "ωB97M-V": 5.21}, {"member": "3", "note": "[Al's share of the crystal] + 3 HNMe₂ → Al(NMe₂)₃ + 3 HF.", "r²SCAN+rVV10": 6.61, "HSE06-D3(BJ)": 6.12, "rev-vdW-DF2": 5.85, "RPBE": 5.2, "ωB97M-V": 6.34}], "agreement": {"margin": 0.03, "all methods but RPBE": {"on_each_member's_sign": {"agree": 3, "disagree": 0}, "on_each_pair's_order": {"agree": 3, "disagree": 0}}, "all methods": {"on_each_member's_sign": {"agree": 3, "disagree": 0}, "on_each_pair's_order": {"agree": 3, "disagree": 0}}, "HSE06-D3(BJ) against r²SCAN+rVV10": {"on_each_member's_sign": {"agree": 3, "disagree": 0}, "on_each_pair's_order": {"agree": 3, "disagree": 0}, "mean_difference": -0.42, "mean_absolute_difference_as_percent_of_the_mean_size": 7.7, "mean_absolute_difference_in_changes_between_members_as_percent_of_their_mean_size": 6.1}, "rev-vdW-DF2 against r²SCAN+rVV10": {"on_each_member's_sign": {"agree": 3, "disagree": 0}, "on_each_pair's_order": {"agree": 3, "disagree": 0}, "mean_difference": -0.703, "mean_absolute_difference_as_percent_of_the_mean_size": 12.9, "mean_absolute_difference_in_changes_between_members_as_percent_of_their_mean_size": 4.8}, "ωB97M-V against r²SCAN+rVV10": {"on_each_member's_sign": {"agree": 3, "disagree": 0}, "on_each_pair's_order": {"agree": 3, "disagree": 0}, "mean_difference": -0.233, "mean_absolute_difference_as_percent_of_the_mean_size": 4.3, "mean_absolute_difference_in_changes_between_members_as_percent_of_their_mean_size": 3.1}, "RPBE against r²SCAN+rVV10": {"on_each_member's_sign": {"agree": 3, "disagree": 0}, "on_each_pair's_order": {"agree": 3, "disagree": 0}, "mean_difference": -1.51, "mean_absolute_difference_as_percent_of_the_mean_size": 27.6, "mean_absolute_difference_in_changes_between_members_as_percent_of_their_mean_size": 7.9}}}, {"quantity": "the energy to take up the last ligand from another reagent, in eV", "methods_and_checks": ["A model of a step in thermal atomic layer etching. Materials and reagents are varied systematically, so this pair needn't be a known or workable etch. Each value is the energy of its equation's right side less the left, so a large positive one is a very unfavourable step. What isn't in square brackets is a gas. Each gas is the one written molecule, though some would condense or form dimers, as those of Al and Ga do strongly. Plane-wave PAW DFT, with no zero-point terms. Learned potentials proposed the structures, r²SCAN+rVV10 converged them, and any other method is a single point on those. RPBE has no dispersion term, so can put a state that dispersion binds, as it does a large adsorbed molecule, far too high. This sort missed our check against the temperatures at which chlorosilanes and TiCl₄ begin to etch fluoride powders, which tests only an order. Over 17 cases, the energy of an atom's whole removal from one flat face in r²SCAN+rVV10 put 28 of 38 like pairs (74%) in the measured order, where the mark was 75% and chance gives 50%. Those cases rest on seven slabs, and no other ligand or sort of surface was tested. With two or more ligands on the atom, one search alone can miss a far lower form. "], "members": [{"member": "1", "note": "[surface] + Ga(NMe₂)₃ → [Al with 1 NMe₂] + GaF(NMe₂)₂.", "r²SCAN+rVV10": -0.37, "HSE06-D3(BJ)": -0.37, "rev-vdW-DF2": -0.37, "RPBE": 0.02, "ωB97M-V": -0.42}, {"member": "2", "note": "[Al with 1 NMe₂] + Ga(NMe₂)₃ → [Al with 2 NMe₂] + GaF(NMe₂)₂. With 2 NMe₂, the Al atom has moved 3.5 Å from its site.", "r²SCAN+rVV10": -0.01, "HSE06-D3(BJ)": -0.02, "rev-vdW-DF2": 0.0, "RPBE": 0.49, "ωB97M-V": -0.07}, {"member": "3", "note": "[Al with 2 NMe₂] + Ga(NMe₂)₃ → [Al with 3 NMe₂] + GaF(NMe₂)₂. With 2 NMe₂, the Al atom has moved 3.5 Å from its site. With 3 NMe₂, the Al atom has moved 3.4 Å from its site.", "r²SCAN+rVV10": 0.72, "HSE06-D3(BJ)": 0.65, "rev-vdW-DF2": 0.65, "RPBE": 0.79, "ωB97M-V": 0.65}], "agreement": {"margin": 0.03, "all methods but RPBE": {"on_each_member's_sign": {"agree": 2, "disagree": 0, "too_close_to_tell": 1}, "on_each_pair's_order": {"agree": 3, "disagree": 0}}, "all methods": {"on_each_member's_sign": {"agree": 1, "disagree": 1, "too_close_to_tell": 1}, "on_each_pair's_order": {"agree": 3, "disagree": 0}}, "HSE06-D3(BJ) against r²SCAN+rVV10": {"on_each_member's_sign": {"agree": 2, "disagree": 0, "too_close_to_tell": 1}, "on_each_pair's_order": {"agree": 3, "disagree": 0}, "mean_difference": -0.0267, "mean_absolute_difference_as_percent_of_the_mean_size": 7.3, "mean_absolute_difference_in_changes_between_members_as_percent_of_their_mean_size": 6.4}, "rev-vdW-DF2 against r²SCAN+rVV10": {"on_each_member's_sign": {"agree": 2, "disagree": 0, "too_close_to_tell": 1}, "on_each_pair's_order": {"agree": 3, "disagree": 0}, "mean_difference": -0.02, "mean_absolute_difference_as_percent_of_the_mean_size": 7.3, "mean_absolute_difference_in_changes_between_members_as_percent_of_their_mean_size": 7.3}, "ωB97M-V against r²SCAN+rVV10": {"on_each_member's_sign": {"agree": 2, "disagree": 0, "too_close_to_tell": 1}, "on_each_pair's_order": {"agree": 3, "disagree": 0}, "mean_difference": -0.06, "mean_absolute_difference_as_percent_of_the_mean_size": 16.4, "mean_absolute_difference_in_changes_between_members_as_percent_of_their_mean_size": 1.8}, "RPBE against r²SCAN+rVV10": {"on_each_member's_sign": {"agree": 1, "disagree": 0, "too_close_to_tell": 2}, "on_each_pair's_order": {"agree": 3, "disagree": 0}, "mean_difference": 0.32, "mean_absolute_difference_as_percent_of_the_mean_size": 87.3, "mean_absolute_difference_in_changes_between_members_as_percent_of_their_mean_size": 39.4}}}, {"quantity": "the energy of the whole removal from this site by that reagent, in eV", "methods_and_checks": ["A model of a step in thermal atomic layer etching. Materials and reagents are varied systematically, so this pair needn't be a known or workable etch. Each value is the energy of its equation's right side less the left, so a large positive one is a very unfavourable step. What isn't in square brackets is a gas. Each gas is the one written molecule, though some would condense or form dimers, as those of Al and Ga do strongly. Plane-wave PAW DFT, with no zero-point terms. Learned potentials proposed the structures, r²SCAN+rVV10 converged them, and any other method is a single point on those. RPBE has no dispersion term, so can put a state that dispersion binds, as it does a large adsorbed molecule, far too high. This sort missed our check against the temperatures at which chlorosilanes and TiCl₄ begin to etch fluoride powders, which tests only an order. Over 17 cases, the energy of an atom's whole removal from one flat face in r²SCAN+rVV10 put 28 of 38 like pairs (74%) in the measured order, where the mark was 75% and chance gives 50%. Those cases rest on seven slabs, and no other ligand or sort of surface was tested. With two or more ligands on the atom, one search alone can miss a far lower form. "], "members": [{"member": "1", "note": "[surface] + Ga(NMe₂)₃ → [vacancy] + AlF₂(NMe₂) + GaF(NMe₂)₂.", "r²SCAN+rVV10": 3.67, "HSE06-D3(BJ)": 3.34, "rev-vdW-DF2": 3.0, "RPBE": 1.83, "ωB97M-V": 3.48}, {"member": "2", "note": "[surface] + 2 Ga(NMe₂)₃ → [vacancy] + AlF(NMe₂)₂ + 2 GaF(NMe₂)₂.", "r²SCAN+rVV10": 4.05, "HSE06-D3(BJ)": 3.71, "rev-vdW-DF2": 3.38, "RPBE": 2.1, "ωB97M-V": 3.87}, {"member": "3", "note": "[surface] + 3 Ga(NMe₂)₃ → [vacancy] + Al(NMe₂)₃ + 3 GaF(NMe₂)₂.", "r²SCAN+rVV10": 4.48, "HSE06-D3(BJ)": 4.12, "rev-vdW-DF2": 3.8, "RPBE": 2.47, "ωB97M-V": 4.3}], "agreement": {"margin": 0.03, "all methods but RPBE": {"on_each_member's_sign": {"agree": 3, "disagree": 0}, "on_each_pair's_order": {"agree": 3, "disagree": 0}}, "all methods": {"on_each_member's_sign": {"agree": 3, "disagree": 0}, "on_each_pair's_order": {"agree": 3, "disagree": 0}}, "HSE06-D3(BJ) against r²SCAN+rVV10": {"on_each_member's_sign": {"agree": 3, "disagree": 0}, "on_each_pair's_order": {"agree": 3, "disagree": 0}, "mean_difference": -0.343, "mean_absolute_difference_as_percent_of_the_mean_size": 8.4, "mean_absolute_difference_in_changes_between_members_as_percent_of_their_mean_size": 3.7}, "rev-vdW-DF2 against r²SCAN+rVV10": {"on_each_member's_sign": {"agree": 3, "disagree": 0}, "on_each_pair's_order": {"agree": 3, "disagree": 0}, "mean_difference": -0.673, "mean_absolute_difference_as_percent_of_the_mean_size": 16.6, "mean_absolute_difference_in_changes_between_members_as_percent_of_their_mean_size": 1.2}, "ωB97M-V against r²SCAN+rVV10": {"on_each_member's_sign": {"agree": 3, "disagree": 0}, "on_each_pair's_order": {"agree": 3, "disagree": 0}, "mean_difference": -0.183, "mean_absolute_difference_as_percent_of_the_mean_size": 4.5, "mean_absolute_difference_in_changes_between_members_as_percent_of_their_mean_size": 1.2}, "RPBE against r²SCAN+rVV10": {"on_each_member's_sign": {"agree": 3, "disagree": 0}, "on_each_pair's_order": {"agree": 3, "disagree": 0}, "mean_difference": -1.93, "mean_absolute_difference_as_percent_of_the_mean_size": 47.5, "mean_absolute_difference_in_changes_between_members_as_percent_of_their_mean_size": 21.0}}}]}